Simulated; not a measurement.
{"film": "amorphous In–Ga oxide (In:Ga = 2:1)", "defect": "one F in place of an O", "series": "F atoms in place of O in amorphous In–Ga oxide (In:Ga = 2:1), from site to site", "method": "Plane-wave PAW DFT in our DFT code, at the one k-point (¼, ¼, ¼) and at the film's own fixed lattice. r²SCAN found the structures, with the middle of a smooth cutoff at 330 eV in the searches and then at 540 eV. HSE06, DD-PBE0 and HISS are single points at those structures, at 510 eV. DD-PBE0 has 1/ε∞ = 0.259 of exact exchange, by the film's calculated ε∞, and HISS is a double range-separated hybrid. An even number of electrons was relaxed without spin, and then tested for a lower magnetic state in r²SCAN, but not in the hybrids. \"HSE06, relaxed\" is no single point, but has each structure converged again in HSE06. At each charge DFT relaxed starting structures about the site. Where a first round of those gave a form of the wanted sort, with an even number of electrons, a learned potential proposed more. The lowest form of that sort was taken, which needn't be the lowest in the cell. Where hops were searched, it then settled, step by step, into any lower minimum that it reaches with its charge kept, either over less than 0.2 eV or, if that minimum is no hop away, by a way no higher than its lowest hop. The film wasn't annealed about it. At +1 it's the ion F⁻ at the chosen O's site, or within 2.5 Å of it. At −1, r²SCAN searched for a form that traps two further electrons on metals, of which one lies within 4.2 Å of that site or of the ion. Where there is none, or the level (+1/−1) lies over the conduction edge, it's a shallow donor as far as this search shows, and any such trap is at most metastable. Its starts had the ion at or beside its site, so that form and level are for an ion that has had no time to diffuse away. Parting into a neutral vacancy and a distant ion is often lower, and is estimated apart, where both were calculated. That adds the vacancy's formation energy to that of the added ion that is its cell's lowest in r²SCAN, with no interaction or barrier. Charge 0 wasn't searched, since all three traps of one electron that we tested gave it to the band in a larger cell. A formation energy has the Fermi level at the same method's conduction edge, counts F from ½F₂ and O from ½O₂ at rest, and has Kumagai and Oba's correction for a charge's images. A level (q/q′) is the Fermi level at which those charges' lowest forms tie. Unless they say otherwise, levels are counted from the same method's conduction edge in the perfect cell, with its atoms at rest, so a positive one is in the band. The valence edge is that cell's highest filled level, and a level under it means that the holes would rather be in the band. Two charges' forms may lie at different places, and what is calculated from both then includes the energy of that move. The edges are from a 2×2×2 mesh through Γ. Electrons that spread over more than a quarter of the atoms are the band's, and give no value. Atoms' charges and spins, lengths and harmonic wavenumbers are r²SCAN's, the last with all but the defect's own atoms held. A free energy adds the ideal gases, those atoms' modes and an O₂'s spin states, less the chosen O's three modes for each O of the film that those atoms include or replace, and no other change in the film's vibrations or edges. To see whether the glass itself had relaxed, each of r²SCAN's forms was undone and relaxed, which can miss a gain. A form one hop away wasn't, and may include one. It's the end of a hop that was recorded, and others may end lower. In, Ga and Zn count as bonded to O, F or N within 2.65, 2.35 and 2.5 Å, and to Cl within 0.35 more. Two anions are bonded within 2.1 Å, or 2.3 with Cl. A metal's count of O leaves out an added O₂. Its bond to O is broken or made if it passes that length by 0.15 Å on both sides. Coordinates are in Å from the middle of the defect's anions, or from the O that has most of a lone hole, as are a form's distances to the chosen site and to other forms. The film's change leaves out any atom that is added or taken out, with its bonds.", "film's_making": "The film is modelled by 8 cubic, periodic and stoichiometric cells of 180 atoms, with no surface and no hydrogen of their own. A learned potential cooled each from a melt, at 10 K/ps from 1,900 to 700 K, at no pressure. r²SCAN relaxed the cells to zero pressure, though a cube keeps a shear stress of about 1 GPa, and aged them: it put a vacancy (neutral, and +2) or a proton at each O, or a hydride beside each metal atom, relaxed, undid that and relaxed again, and kept any form that was over 0.04 eV lower with no O–O or metal–metal bond. A wider search can still find lower ones. A sputtered or ALD film isn't made so, and its structure may differ.", "known_errors": "At 30 sites of ten such defects in three compositions, r²SCAN's search was repeated with up to twice the starts and other random shakes. Of their 55 forms, 51 kept their energy within 0.05 eV. The other four differed by 0.3 to 0.5 eV (20 to 35% of r²SCAN's mean gap), two each way, so a search can miss a lower form. The two that fell were among the five traps beside F or Cl, so the level (+1/−1) may well be too high, there by 0.15 eV. In cells four times as large, relaxed again in r²SCAN at the lower cutoff and with no new search, 55 formation energies moved by 0.13 eV, and 39 levels by 0.12 (root mean squares; both about 9% of that gap). Those of charged added O, of two holes and of two trapped electrons moved by up to 0.5. At the same structures, 16 r²SCAN levels differed in VASP by 0.04 eV, and 47 formation energies by 0.08 (root mean squares; 3 and 6% of that gap). From each method's conduction edge, 27 two-electron levels of added O, and of N, F or Cl in an O's place, lay on average 0.60 eV higher in r²SCAN than in the RPA with G₀W₀'s edge, and 0.42 higher in HSE06 (20 and 14% of G₀W₀'s gap). DD-PBE0's and HISS's differed from the RPA's by 2 and 4% of it (root mean squares).", "lab_check": "No energy or level of this defect in an amorphous film was compared with a measurement, so those and their trends with composition are unchecked. In crystals, the enthalpies of making ZnF₂ and GaF₃ from their metals' oxides and F₂, with O₂ given off, were compared with measured ones, at 298 K and with r²SCAN's harmonic modes. HSE06's were 2.5% off (0.05 eV for each F; a root mean square), within our bar of 0.2 eV, r²SCAN's and DD-PBE0's 3%, and HISS's 6%. In crystalline In₂O₃ and ZnO, r²SCAN's search found no form that traps further electrons. That agrees with measured films of In₂O₃ and (Mg,Zn)O, in which F is a shallow donor, though most of their F gives no carrier. HSE06's gap of amorphous InGaZnO₄ is 21% under measured ones, and DD-PBE0's and HISS's are 8 to 9% over.", "cell": {"atoms": "In48 Ga24 O108", "side_Å": 13.15, "film's_density_g/cm³": 6.44}, "site": "cell 2, site 149 (In4), an O that was chosen at random, apart from its cell's others", "that_O_in_the_perfect_film": {"its_metals_(and_how_many_O_each_has)": "In at 2.08 Å (6 O), In at 2.14 Å (6 O), In at 2.15 Å (6 O), In at 2.40 Å (7 O)", "Bader_charge_e": -1.29, "electron's_potential_energy_over_the_mean_at_O_eV": 0.27, "atoms_within_3.5_Å_of_it_xyz": "O 0.00 0.00 0.00; In 1.58 1.35 0.13; In -0.98 -1.13 1.53; In -1.13 0.92 -1.59; In 0.24 -2.16 -1.03; O 0.06 -0.59 -2.62; O -1.85 -2.02 -0.17; O 0.68 -2.54 1.07; O 2.46 0.31 -1.67; O 0.25 2.82 -1.16; O -2.74 1.36 -0.31; O 0.58 -0.29 3.03; O 3.02 -0.14 1.00; O 0.87 2.54 1.73; O -2.15 0.36 2.50"}, "cell's_gap_eV": {"r²SCAN": 1.54, "HSE06": 2.53, "DD-PBE0": 3.31, "HISS": 3.49, "HSE06, relaxed": 2.58}, "calculated_static_permittivity_in_the_correction": 14.8, "charges": [{"charge": "+1", "starting_structures": "22", "it_is": "a fluoride ion", "its_anions": [{"atom": "F", "its_metals_(and_how_many_O_each_has)": "In at 2.13 Å (5 O), In at 2.22 Å (5 O), In at 2.33 Å (5 O)", "Bader_charge_e": -0.8}], "from_the_chosen_site_Å": 0.25, "film's_change": {"furthest_move": "In by 0.56 Å", "move_over_0.5_Å": "1 In", "bonds_broken": "1 In–O", "bonds_made": "2 In–O"}, "atoms_within_3.5_Å_xyz": "F 0.00 0.00 0.00; In 1.72 1.26 0.01; In -0.97 -1.44 1.38; In -1.03 0.91 -1.89; O 0.14 -0.75 -2.62; O -1.75 -2.08 -0.45; O 0.39 2.46 -1.21; In 0.27 -2.52 -1.27; O 0.72 -2.65 0.80; O 0.58 -0.50 2.82; O -2.66 1.15 -0.61; O 0.89 2.37 1.63; O -2.10 0.11 2.24; O 2.53 0.15 -1.79; O 3.08 -0.28 0.83; In -0.70 1.51 3.00", "its_own_atoms'_wavenumbers_cm⁻¹": [420, 285, 181], "formation_energy_eV": {"r²SCAN": -1.7, "HSE06": -1.51, "DD-PBE0": -1.18, "HISS": -1.14, "HSE06, relaxed": -1.43}, "of_which_the_images'_correction_in_r²SCAN_eV": 0.1, "to_add_for_a_free_energy_eV": {"against": "1 bar of F₂ and 0.2 bar of O₂", "100 °C": -0.06, "250 °C": -0.09, "400 °C": -0.12}}, {"charge": "−1", "starting_structures": "38, of which 28 shared their charge with a band, or had no bond to hold it", "it_is": "a fluoride ion, with two electrons trapped near it", "its_anions": [{"atom": "F", "its_metals_(and_how_many_O_each_has)": "In at 2.23 Å (5 O), In at 2.32 Å (4 O), In at 2.33 Å (5 O)", "Bader_charge_e": -0.81}], "trapped_electrons": {"of_the_highest_filled_level": "In with 4 O has 22% (and gains 0.74 e), In with 5 O has 12% (and gains 0.36 e)", "closest_of_those_metals": "In–In at 3.00 Å, against 3.27 in the perfect film"}, "from_the_chosen_site_Å": 0.42, "film's_change": {"furthest_move": "O by 3.08 Å", "move_over_0.5_Å": "9 O and 3 In", "bonds_broken": "9 In–O", "bonds_made": "7 In–O"}, "atoms_within_3.5_Å_xyz": "F 0.00 0.00 0.00; In 1.91 1.14 0.02; In -0.76 0.90 -2.00; In -1.08 -1.71 1.15; O 0.63 2.38 -1.15; O 0.40 -0.80 -2.67; O -1.23 -2.38 -0.87; O -1.76 0.01 2.27; O 0.91 -2.69 0.84; In 0.75 -2.62 -1.32; O 1.21 2.30 1.64; O 0.96 -0.46 2.98; O 2.71 0.04 -1.78; In -0.39 1.43 2.96; O 3.28 -0.38 0.84", "its_own_atoms'_wavenumbers_cm⁻¹": [340, 240, 175], "trapped_electrons'_Kohn–Sham_level_from_the_conduction_edge_eV": {"r²SCAN": -0.3, "HSE06": -0.83, "DD-PBE0": -1.54, "HISS": -1.36, "HSE06, relaxed": -0.99}, "formation_energy_eV": {"r²SCAN": 1.66, "HSE06": 1.5, "DD-PBE0": 1.17, "HISS": 1.23, "HSE06, relaxed": 1.45}, "of_which_the_images'_correction_in_r²SCAN_eV": 0.06, "to_add_for_a_free_energy_eV": {"against": "1 bar of F₂ and 0.2 bar of O₂"}}], "between_the_charges'_forms_in_r²SCAN_Å": {"+1 and −1": 0.3}, "levels_from_the_conduction_edge_eV": {"(+1/−1)": {"r²SCAN": 1.68, "HSE06": 1.51, "DD-PBE0": 1.17, "HISS": 1.18, "HSE06, relaxed": 1.44}}, "stablest_of_these_charges_at_the_conduction_edge,_before_any_hop": {"r²SCAN": "+1", "HSE06": "+1", "DD-PBE0": "+1", "HISS": "+1", "HSE06, relaxed": "+1"}, "those_methods_agree_on_it": true, "formation_energy_of_this_site's_bare_vacancy,_before_any_settling_elsewhere,_by_charge_eV": {"+2": {"r²SCAN": 2.84, "HSE06": 2.95, "DD-PBE0": 3.65, "HISS": 4.07, "HSE06, relaxed": 3.06}, "0": {"r²SCAN": 3.54, "HSE06": 3.28, "DD-PBE0": 3.33, "HISS": 3.79, "HSE06, relaxed": 3.28}}, "energy_of_filling_it_from_½F₂,_with_electrons_at_the_conduction_edge_eV": {"from charge 0 to +1": {"r²SCAN": -5.24, "HSE06": -4.79, "DD-PBE0": -4.51, "HISS": -4.93, "HSE06, relaxed": -4.71}, "from charge +2 to +1": {"r²SCAN": -4.54, "HSE06": -4.45, "DD-PBE0": -4.83, "HISS": -5.21, "HSE06, relaxed": -4.49}}, "if_it_parts_into_that_vacancy_and_a_distant_ion": {"added_ions_compared_in_this_cell": 2, "formation_energy_of_the_lowest_at_−1_eV": {"r²SCAN": -2.89, "HSE06": -2.77, "DD-PBE0": -3.14, "HISS": -3.49, "HSE06, relaxed": -2.8}, "its_sum_with_the_neutral_vacancy's_eV": {"r²SCAN": 0.65, "HSE06": 0.51, "DD-PBE0": 0.19, "HISS": 0.3, "HSE06, relaxed": 0.48}, "that_sum_over_the_searched_form_at_−1_eV": {"r²SCAN": -1.02, "HSE06": -1.0, "DD-PBE0": -0.98, "HISS": -0.93, "HSE06, relaxed": -0.97}, "level_(+1/−1)_with_that_sum,_from_the_conduction_edge_eV": {"r²SCAN": 1.17, "HSE06": 1.01, "DD-PBE0": 0.68, "HISS": 0.72, "HSE06, relaxed": 0.95}, "note": "The bare vacancy is shallow in r²SCAN, so the band may take its electrons."}, "notes": ["At charge −1, in r²SCAN, the highest filled level lies within 0.55 eV of the conduction edge, so in a larger cell the band may take its electrons.", "In r²SCAN, HSE06, DD-PBE0, HISS and relaxed HSE06 it's a shallow donor here, unless the ion can leave its site behind, and this form at −1 is at most metastable."], "note_on_the_runs": "A run of rough relaxations has up to four, with the time of all and the steps of the longest.", "run_times": ["rough r²SCAN relaxations of a search, in our DFT code, 27 runs (180 atoms): 154 to 1,329 s each on 4 vCPUs (AMD EPYC, Intel Xeon).", "relaxations with a learned potential, and not DFT (180 atoms): 8 s on one shared H100.", "r²SCAN relaxation and single point, in our DFT code, 4 runs (180 atoms): 275 to 664 s each on 8 vCPUs (AMD EPYC, Intel Xeon).", "single points in HSE06, DD-PBE0, HISS, with the search for lower states, in our DFT code, 2 runs (180 atoms): 48 to 72 s each on one H100.", "HSE06 relaxation and single point, in our DFT code, 2 runs (180 atoms): 25 to 28 s each on one H100.", "r²SCAN force constants by finite differences, in our DFT code, 3 runs (180 atoms): 200 to 440 s each on 8 vCPUs (AMD EPYC, Intel Xeon).", "the molecule F₂ in each method, with its modes, in our DFT code (2 atoms): 170 s on 8 vCPUs (AMD EPYC).", "the molecule O₂ in each method, in our DFT code (2 atoms): 82 s on one H200.", "rough r²SCAN relaxations of a search, in our DFT code (180 atoms): 46 s on 8 vCPUs (AMD EPYC).", "single points in HSE06, DD-PBE0, HISS, with the search for lower states, in our DFT code (180 atoms): 37 s on one H200.", "HSE06 relaxation and single point, in our DFT code (180 atoms): 24 s on one H200.", "single points in r²SCAN, HSE06, DD-PBE0, HISS, with the search for lower states, in our DFT code (180 atoms): 130 s on one H200.", "single points in HSE06, with the search for lower states, in our DFT code (180 atoms): 37 s on one H200."]}